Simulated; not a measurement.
{"formula": "Sr3Au3Zn8", "space_group": "C2/m", "property": "Mössbauer parameters", "of": {"nucleus": "197Au"}, "method": {"name": "r²SCAN", "program": "dft", "known_error": "Those of linear gold(I) were 11 to 38% too small, and those of square-planar gold(III) up to 1.9 mm/s off, most of all where the measured one is near zero."}, "notes": ["Spin–orbit coupling is left out, which can move the gradients at and beside Au. In our tests it moved some heavy elements' by next to nothing, and Bi's in Bi₂Se₃ by over half.", "The line was fitted to shifts from −1.47 to +2.45 mm/s, so one outside that range may be further off."], "caution": "Some of these results are doubtful; see the notes after them.", "structure": {"cell": {"a": 16.424, "b": 4.446, "c": 9.443, "beta": 125.09}, "sites": [["Sr", "2a", 0, 0, 0], ["Sr", "4i", 0.2978, 0, 0.2935], ["Au", "2c", 0, 0, 0.5], ["Au", "4i", 0.3448, 0, 0.9827], ["Zn", "4i", 0.1294, 0, 0.4159], ["Zn", "4i", 0.1291, 0, 0.8434], ["Zn", "4i", 0.3334, 0, 0.6808], ["Zn", "4i", 0.4949, 0, 0.6894]], "relaxed_in": "r²SCAN", "starting_structure": "a calculated one from the Alexandria database"}, "values": {"sites": {"Au1": {"isomer_shift_mm_per_s": null, "quadrupole_splitting_mm_per_s": -1.02, "Vzz_1e21_V_per_m2": -9.37, "asymmetry": 0.41, "Vzz_axis": "at 32° to its shortest bond (to Zn)"}, "Au2": {"isomer_shift_mm_per_s": null, "quadrupole_splitting_mm_per_s": -2.42, "Vzz_1e21_V_per_m2": -21.8, "asymmetry": 0.52, "Vzz_axis": "at 58° to its shortest bond (to Zn)"}}}, "ground_state": {"method": "r²SCAN", "program": "dft", "energy_above_hull_meV_per_atom": 49, "magnetic_order": "none"}, "notes_on_the_results": {"notes": ["The parameters are for atoms at rest. Velocities are for the γ ray of 77.3 keV. The splitting has the sign of eQVzz, for the ground level's tabulated quadrupole moment Q of +547 mb (Stone, IAEA, INDC(NDS)-0833, 2021). A site's number counts its element's sites in the structure's order.", "At Au1 the isomer shift comes out as +3.67 mm/s.", "At Au1, a coarser mesh of k-points changes the quadrupole splitting by 0.12 mm/s.", "At Au2 the isomer shift comes out as +5.06 mm/s.", "By Löwdin's projections in the DFT code, Au1's d orbitals hold 9.74 electrons, and dxy + dx²−y² − (dxz + dyz)/2 − dz² is +0.01, with z along the axis of Vzz; Au2's d orbitals hold 9.72 electrons, and dxy + dx²−y² − (dxz + dyz)/2 − dz² is +0.01, with z along the axis of Vzz. These counts move charge from anions to cations, so they compare only between sites with like neighbours, and to about 0.03 electron. A positive imbalance makes Vzz more positive, but uneven p orbitals, which aren't counted, often outweigh it.", "The isomer shift is against a source in Pt, from the density at the nucleus by a straight line that is fitted to the measured shifts of 12 sites. It misses those by nearly a fifth of their range, so the shift isn't given as a value."]}, "run_times": {"this_property": ["r²SCAN single point with electric field gradients (14 atoms, 675 k-points): 24 s on 16 vCPUs (Intel Xeon).", "r²SCAN single point with electric field gradients on a coarser k-mesh as a check (14 atoms, 324 k-points): 1.9 min on 4 vCPUs (Intel Xeon).", "r²SCAN single point (14 atoms, 324 k-points): 26 s on 16 vCPUs (AMD EPYC).", "Together these used 21 vCPU-minutes."]}}